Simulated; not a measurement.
{"series": "Decomposition of Mo((CH3)3CN)2(L)2 in the gas", "what_changes": "the ligand L", "about": "These values are gathered from the members' own records, and the series may have further members that aren't given here. A pair of members is compared in the methods that have both. The methods disagree on it if two put it in opposite orders, each by more than any stated margin, and it's otherwise too close to tell if one is within that margin. Signs are counted likewise. A percentage is null where the mean size is within the margin. Agreement between methods doesn't show that they're right.", "quantities": [{"quantity": "log10 of the forward rate per second of the first step of decomposition, or of a ceiling on it, at 300 °C", "methods_and_checks": ["Single points in Gaussian bases in the DFT code, on PBE0-D3(BJ) structures, for the single steps that a search with the learned potential OrbMol-v2 found likeliest. Saddles have transition-state theory's rates, and bonds that break without one a ceiling, from rejoining at every collision. The rates are for 10 Pa of the vapour in 100 Pa of N2, and are forward ones alone, so less is lost where the products rejoin. Surfaces, chains and routes of several steps aren't counted, and can be far faster. Against 5 measured rates of silanes' and aluminium alkyls' eliminations at high pressure, the rates were off by a mean factor of 18.1 in ωB97M-V, 19.8 in PBE0-D3(BJ) and 86.0 in r²SCAN-D4. As free-energy barriers, in ωB97M-V, 8 differences between them of over 0.2 eV (0.68 on average) were 29% off, and 100% had the right sign. So ωB97M-V missed our pass mark (tenfold, with differences under 50% off and 85% right in sign). No transition metal's rate was checked, nor the slowing at low pressure."], "members": [{"member": "Mo((CH3)3CN)2(N(CH3)2)2", "note": "In ωB97M-V at 300 °C the fastest is Mo((CH3)3CN)2(N(CH3)2)2 → Mo((CH3)3CN)2(CH3NCH2) + HN(CH3)2, which has the rate of its saddle. It's for single molecules, with no oligomer counted. Its own record has doubts.", "ωB97M-V": -2.9, "PBE0-D3(BJ)": -2.0, "r²SCAN-D4": -1.6, "ωB97M(2)": -3.0}, {"member": "Mo((CH3)3CN)2Cl2", "note": "In ωB97M-V at 300 °C the fastest is Mo((CH3)3CN)2Cl2 → Mo(CH3C(CH3)N)((CH3)3CN)Cl2 + CH3, which has only a ceiling. It's for single molecules, with no oligomer counted. Its own record has doubts.", "ωB97M-V": -2.6, "PBE0-D3(BJ)": -2.3, "r²SCAN-D4": -0.9, "ωB97M(2)": -5.6, "CCSD(T)": -4.7}], "agreement": {"margin": 0.5, "all methods": {"on_each_member's_sign": {"agree": 2, "disagree": 0}, "on_each_pair's_order": {"agree": 0, "disagree": 1}}, "PBE0-D3(BJ) against ωB97M-V": {"on_each_member's_sign": {"agree": 2, "disagree": 0}, "on_each_pair's_order": {"agree": 0, "disagree": 0, "too_close_to_tell": 1}, "mean_difference": 0.6, "mean_absolute_difference_as_percent_of_the_mean_size": 21.8, "mean_absolute_difference_in_changes_between_members_as_percent_of_their_mean_size": null}, "r²SCAN-D4 against ωB97M-V": {"on_each_member's_sign": {"agree": 2, "disagree": 0}, "on_each_pair's_order": {"agree": 0, "disagree": 0, "too_close_to_tell": 1}, "mean_difference": 1.5, "mean_absolute_difference_as_percent_of_the_mean_size": 54.5, "mean_absolute_difference_in_changes_between_members_as_percent_of_their_mean_size": null}, "ωB97M(2) against ωB97M-V": {"on_each_member's_sign": {"agree": 2, "disagree": 0}, "on_each_pair's_order": {"agree": 0, "disagree": 0, "too_close_to_tell": 1}, "mean_difference": -1.55, "mean_absolute_difference_as_percent_of_the_mean_size": 56.4, "mean_absolute_difference_in_changes_between_members_as_percent_of_their_mean_size": null}}}]}